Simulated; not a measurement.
{"formula": "CsMg4SbP2", "space_group": "P4/mmm", "property": "spin–orbit splittings at the band edges", "method": {"name": "r²SCAN with spin–orbit coupling", "program": "dft", "known_error": "In our tests on 11 semiconductors with no atom heavier than tellurium, r²SCAN's split-off energies were typically 5% under the measured ones (in Carrier and Wei, arXiv:cond-mat/0403409), while its gaps are usually too narrow, and its spin splittings have had only one test against measurement (Sakano et al., arXiv:1205.3005)."}, "notes": ["The bands, and so the gap, were made self-consistent with spin–orbit coupling, with no atom moved.", "The crystal has an inversion, which with time reversal keeps every level twofold, so no band's spins are split.", "The remaining notes are on the crystal's structure and ground state.", "The gap in r²SCAN+rVV10 is typically 20 to 30% too narrow, by our tests."], "structure": {"cell": {"a": 4.48, "c": 10.864}, "sites": [["Cs", "1a", 0, 0, 0], ["Mg", "4i", 0, 0.5, 0.3292], ["Sb", "1b", 0, 0, 0.5], ["P", "2h", 0.5, 0.5, 0.217]], "relaxed_in": "r²SCAN+rVV10", "starting_structure": "a calculated one from the Open Quantum Materials Database"}, "values": {"r²SCAN_gap_without_the_coupling_eV": 1.36, "r²SCAN_gap_with_the_coupling_eV": 1.28, "valence_top_at": "Γ", "conduction_bottom_at": "M", "valence_spin_splitting_meV": 0, "valence_spin_splitting_coefficient_α_eV_Å": 0, "conduction_spin_splitting_meV": 0, "conduction_spin_splitting_coefficient_α_eV_Å": 0}, "ground_state": {"method": "r²SCAN+rVV10", "program": "dft", "energy_above_hull_meV_per_atom": 77, "magnetic_order": "none"}, "notes_on_the_results": {"notes": ["Without the coupling, neither edge is a threefold level that lies clear of the other bands, so no split-off energy is given."]}, "run_times": {"this_property": ["r²SCAN single point, 2 runs (8 atoms): 6 s (75 k-points) and 9 s (196 k-points) on 4 vCPUs (Intel Xeon).", "r²SCAN single point with band energies, 2 runs (8 atoms, 75 k-points): 8 s (bands at 15 k-points) and 10 s (bands at 40 k-points) on 4 vCPUs (Intel Xeon).", "r²SCAN+SOC single point with band energies (8 atoms, 75 k-points, with a search for the band edges over many further k-points): 10 s on 16 vCPUs (Intel Xeon).", "Together these used 4.9 vCPU-minutes."]}}